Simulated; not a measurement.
{"series": "Capture at the levels of Al_Hf–Al_Hf in monoclinic HfO₂", "what_changes": "the charge", "about": "These values are gathered from the members' own records, and the series may have further members that aren't given here. A pair of members is compared in the methods that have both. The methods disagree on it if two put it in opposite orders, each by more than any stated margin, and it's otherwise too close to tell if one is within that margin. Signs are counted likewise. A percentage is null where the mean size is within the margin. Agreement between methods doesn't show that they're right.", "quantities": [{"quantity": "the level above the valence band, in eV", "methods_and_checks": ["DFT, in supercells of 120 to 224 sites, with the screened hybrid HSE06, r²SCAN with 1/ε∞ of exact exchange (DD-r²SCAN), the middle-range hybrid HISS and plain r²SCAN. Each has its own band edges and its own curves, along the line between the two charges' minima. A small v is a vacancy. HSE06's levels passed their lab check, missing 55 measured ones, mostly in Si, Ge and GaN, by 0.13 eV on average (10% of the gap), while HISS's and r²SCAN's failed it. HSE06's differences within a host missed by 0.14 eV, nearly their own mean size, its only three in oxides were about 0.4 eV too shallow, and no gate oxide or silicon nitride was checked."], "members": [{"member": "(+2/+1)", "note": "Its own record has further notes. Its +1 is a form that was reached from a neighbouring charge, 0.66 eV (12% of the gap) under the search's, and other members may have such a form uncounted. The search for starts, in HSE06 or r²SCAN, met a state well under its own lowest Al_Hf–Al_Hf(+1), at this charge or another, in which the host had rearranged further or another defect had formed. That state wasn't taken as a start.", "HSE06": 0.37, "DD-r²SCAN": 0.88, "HISS": 0.92}, {"member": "(+1/0)", "note": "Its own record has further notes. Its +1 is a form that was reached from a neighbouring charge, 0.67 eV (12% of the gap) under the search's, and other members may have such a form uncounted. The search for starts, in HSE06 or r²SCAN, met a state well under its own lowest Al_Hf–Al_Hf(+1), at this charge or another, in which the host had rearranged further or another defect had formed. That state wasn't taken as a start.", "HSE06": 0.91, "DD-r²SCAN": 1.32, "HISS": 1.39}, {"member": "(0/-1)", "note": "-1 is never the stable charge. Its own record has further notes.", "HSE06": 2.41, "DD-r²SCAN": 2.67, "HISS": 2.99, "r²SCAN": 1.31}]}, {"quantity": "the mean of the two charges' relaxation energies, in eV", "methods_and_checks": ["DFT, in supercells of 120 to 224 sites, with the screened hybrid HSE06, r²SCAN with 1/ε∞ of exact exchange (DD-r²SCAN), the middle-range hybrid HISS and plain r²SCAN. Each has its own band edges and its own curves, along the line between the two charges' minima. A small v is a vacancy. These missed their lab check: 20 in HSE06, mostly in GaN, were too large by 0.17 eV on average (53% of their mean), as an offset and not a factor, though changes within a host were good to 28%."], "members": [{"member": "(+2/+1)", "note": "Its own record has further notes. Its +1 is a form that was reached from a neighbouring charge, 0.66 eV (12% of the gap) under the search's, and other members may have such a form uncounted. HSE06's, DD-r²SCAN's and HISS's rest on an extended curve.", "HSE06": 1.37, "DD-r²SCAN": 1.46, "HISS": 1.65}, {"member": "(+1/0)", "note": "Its own record has further notes. Its +1 is a form that was reached from a neighbouring charge, 0.67 eV (12% of the gap) under the search's, and other members may have such a form uncounted. HSE06's, DD-r²SCAN's and r²SCAN's rest on an extended curve.", "HSE06": 1.39, "DD-r²SCAN": 1.48, "HISS": 1.59}, {"member": "(0/-1)", "note": "-1 is never the stable charge. Its own record has further notes. HSE06's, DD-r²SCAN's, HISS's and r²SCAN's rest on an extended curve.", "HSE06": 3.57, "DD-r²SCAN": 3.87, "HISS": 4.44, "r²SCAN": 2.96}]}, {"quantity": "the classical barrier to capturing an electron, in eV, where the level is in the gap and the curves give one under 2.5", "methods_and_checks": ["DFT, in supercells of 120 to 224 sites, with the screened hybrid HSE06, r²SCAN with 1/ε∞ of exact exchange (DD-r²SCAN), the middle-range hybrid HISS and plain r²SCAN. Each has its own band edges and its own curves, along the line between the two charges' minima. A small v is a vacancy. These missed their lab check: half of 16 in HSE06 were 0.12 to 2.3 eV where the measured activation energy is under 0.09, so a high one doesn't show that the real capture is slow."], "members": [{"member": "(+2/+1)", "note": "Its own record has further notes. Its +1 is a form that was reached from a neighbouring charge, 0.66 eV (12% of the gap) under the search's, and other members may have such a form uncounted. HSE06's is over 2.5."}, {"member": "(+1/0)", "note": "Its own record has further notes. Its +1 is a form that was reached from a neighbouring charge, 0.67 eV (12% of the gap) under the search's, and other members may have such a form uncounted."}, {"member": "(0/-1)", "note": "-1 is never the stable charge. Its own record has further notes. HSE06's, DD-r²SCAN's, HISS's and r²SCAN's rest on an extended curve.", "HSE06": 0.06, "DD-r²SCAN": 0.02, "r²SCAN": 0.03}]}, {"quantity": "the classical barrier to capturing a hole, in eV, where the level is in the gap and the curves give one under 2.5", "methods_and_checks": ["DFT, in supercells of 120 to 224 sites, with the screened hybrid HSE06, r²SCAN with 1/ε∞ of exact exchange (DD-r²SCAN), the middle-range hybrid HISS and plain r²SCAN. Each has its own band edges and its own curves, along the line between the two charges' minima. A small v is a vacancy. These missed their lab check: half of 16 in HSE06 were 0.12 to 2.3 eV where the measured activation energy is under 0.09, so a high one doesn't show that the real capture is slow."], "members": [{"member": "(+2/+1)", "note": "Its own record has further notes. Its +1 is a form that was reached from a neighbouring charge, 0.66 eV (12% of the gap) under the search's, and other members may have such a form uncounted. HSE06's, DD-r²SCAN's and HISS's rest on an extended curve.", "DD-r²SCAN": 0.06, "HISS": 0.09}, {"member": "(+1/0)", "note": "Its own record has further notes. Its +1 is a form that was reached from a neighbouring charge, 0.67 eV (12% of the gap) under the search's, and other members may have such a form uncounted. HSE06's, DD-r²SCAN's and r²SCAN's rest on an extended curve.", "HSE06": 0.03, "DD-r²SCAN": 0.0, "HISS": 0.0}, {"member": "(0/-1)", "note": "-1 is never the stable charge. Its own record has further notes.", "HSE06": 0.09}]}]}